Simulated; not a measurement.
{"formula": "Sr6CaHf(BO3)6", "space_group": "R-3", "property": "Seebeck coefficient against doping and temperature", "of": {"carriers": "holes"}, "method": {"name": "Boltzmann equation at a constant relaxation time, on HSE06's bands with spin–orbit coupling, as our own script fitted them to its levels and r²SCAN's", "program": "The DFT code and BoltzTraP2 26.3.1", "known_error": "In our only tests with gaps over 1 eV in r²SCAN, on three oxides and TiCoSb, whose gaps reach 2.2 eV, it fell short of all 14 measured coefficients, typically by a third."}, "notes": ["BoltzTraP2 interpolated the bands from 51 k-points that symmetry leaves distinct, and misses further points near the edges by about 2 meV.", "Each mass is that of one parabolic band with as many holes and the same conductivity or Seebeck coefficient.", "The values without an axis are for grains of all orientations side by side.", "While one sign of carrier conducts, the coefficient depends on how the relaxation time changes with energy, and not on its length. The second set of values has scattering in proportion to the density of states, which in doped crystals missed measurements by more, nearly always falling short, and sometimes had the wrong sign.", "Doping only moves the Fermi level in the static crystal's bands, which is crude at 10²¹ per cm³. Phonon drag and polarons are left out, and whether the crystal can be so doped or so heated isn't calculated.", "The remaining notes are on the crystal's structure and ground state.", "The gap in r²SCAN is typically 20 to 30% too narrow, by our tests."], "caution": "Some of these results are doubtful; see the notes after them.", "values": {"net_doping_per_cm3": [1e+18, 1e+19, 1e+20, 1e+21], "seebeck_coefficient_microvolt_per_K": {"300 K": [766, 568, 369, 164], "600 K": [811, 613, 414, 215], "900 K": [847, 648, 450, 252]}, "seebeck_coefficient_with_scattering_by_density_of_states_microvolt_per_K": {"300 K": [774, 576, 377, 171], "600 K": [808, 610, 411, 210], "900 K": [847, 649, 450, 253]}, "seebeck_coefficient_by_axis_microvolt_per_K": {"a": {"300 K": [773, 575, 376, 172], "600 K": [821, 623, 424, 226], "900 K": [856, 658, 460, 262]}, "c": {"300 K": [761, 562, 363, 157], "600 K": [802, 603, 405, 204], "900 K": [837, 639, 440, 242]}}, "conductivity_over_relaxation_time_1e18_per_ohm_m_s": {"300 K": [0.0031, 0.031, 0.31, 2.8], "600 K": [0.0019, 0.019, 0.19, 1.7], "900 K": [0.0013, 0.013, 0.13, 1.3]}, "conductivity_over_relaxation_time_by_axis_1e18_per_ohm_m_s": {"a": {"300 K": [0.0021, 0.021, 0.21, 1.9], "600 K": [0.0014, 0.014, 0.14, 1.3], "900 K": [0.001, 0.01, 0.1, 0.96]}, "c": {"300 K": [0.0051, 0.051, 0.51, 4.6], "600 K": [0.003, 0.03, 0.29, 2.7], "900 K": [0.002, 0.02, 0.2, 1.8]}}, "fermi_level_below_the_valence_band_top_eV": {"300 K": [-0.19, -0.13, -0.07, 0.0], "600 K": [-0.42, -0.3, -0.18, -0.06], "900 K": [-0.67, -0.49, -0.31, -0.12]}, "conductivity_mass_in_electron_masses": {"300 K": [9.1, 9.1, 9.2, 10], "600 K": [15, 15, 15, 16], "900 K": [21, 21, 21, 22]}, "seebeck_mass_in_electron_masses": {"300 K": [8.3, 8.3, 8.1, 7.0], "600 K": [5.9, 5.9, 5.8, 5.5], "900 K": [5.1, 5.1, 5.1, 5.0]}, "highest_power_factor_over_relaxation_time_1e10_W_per_m_K2_s": {"300 K": 7.9, "600 K": 8.1, "900 K": 8.0}, "doping_at_that_power_factor_per_cm3": {"300 K": 7e+20, "600 K": 1e+21, "900 K": 1e+21}, "seebeck_coefficient_at_that_power_factor_microvolt_per_K": {"300 K": 196, "600 K": 215, "900 K": 252}, "gap_of_these_bands_eV": 6.45}, "structure": {"cell": {"a": 12.291, "c": 9.325}, "sites": [["Sr", "18f", 0.0362, 0.4666, 0.3128], ["Ca", "3a", 0, 0, 0], ["Hf", "3b", 0, 0, 0.5], ["B", "18f", 0.0597, 0.1961, 0.2376], ["O", "18f", 0.0068, 0.2641, 0.1906], ["O", "18f", 0.0345, 0.8669, 0.1538], ["O", "18f", 0.0437, 0.1587, 0.3825]], "relaxed_in": "r²SCAN", "starting_structure": "a calculated one from the Materials Cloud three-dimensional crystals database, as copied in the data set Massive Atomic Diversity"}, "ground_state": {"method": "r²SCAN", "program": "dft", "energy_above_hull_meV_per_atom": 0, "magnetic_order": "none"}, "notes_on_the_results": {"notes": ["The holes are so heavy that they may hop rather than move in bands, which the calculation assumes.", "The bands are r²SCAN's, corrected by a fit to HSE06's own levels at 36 k-points. Near the edges the fit misses a point that is left out of it by about 4 meV, on average.", "The bands have a gap of 6.45 eV, against a gap of 5.29 eV in r²SCAN with spin–orbit coupling.", "Within 0.3 eV of their top, the valence bands have maxima at the zone-boundary point k = (0, 1, 0.5) (one valley), at the zone-boundary point k = (0, 1, 0.5) (one valley, 0.02 eV lower), at a point near k = (0, 0, 0.35) (2 valleys, 0.09 eV lower), at Γ (one valley, 0.11 eV lower) and further off at other points. Here k is in the reciprocal axes of the conventional cell. Valleys with a barrier of under 15 meV between them count as one.", "The highest power factor is sought among the dopings of 10¹⁷ to 10²¹ per cm³ that give the coefficient the carriers' own sign, and leave the Fermi level within 0.5 eV of the gap. At 600 and 900 K it is still rising at one of those limits."]}, "run_times": {"this_property": ["r²SCAN+SOC single point with band energies, 4 runs (32 atoms, 3×3×3 k-mesh): from 16 s (bands at 3 k-points) to 73 s (bands at 65 k-points) on 16 vCPUs (AMD EPYC), summing to 2.4 min.", "Gaussian-process model of a hybrid's correction to the bands, 3 runs: 1 s each on 4 vCPUs (AMD EPYC), summing to 3 s.", "HSE06+SOC single point with band energies, 5 runs (32 atoms, 3×3×3 k-mesh, bands at 6 k-points, light settings): 4.4 to 5.0 min each on 16 vCPUs (AMD EPYC), summing to 24 min.", "BoltzTraP2, band interpolation and Boltzmann transport (32 atoms, 21 bands, 51 irreducible k-points): 4 s on 4 vCPUs (AMD EPYC).", "BoltzTraP2, band interpolation and search for valleys (32 atoms, 21 bands, 51 irreducible k-points): 2 s on 4 vCPUs (AMD EPYC).", "Together these used 6.9 vCPU-hours."]}}